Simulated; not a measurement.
{"formula": "AuIn5Se8", "space_group": "C2", "property": "band gap under pressure", "method": {"name": "r²SCAN+rVV10, from cells of slightly less and more volume with the shape and atoms relaxed, at 0 K", "program": "dft", "known_error": "In our tests of r²SCAN on nine mostly stiff crystals without moments, the gap's dE/d ln V was on average 1.0 eV from the measured one and its dE/dP 7 meV per GPa, though a soft crystal's error per GPa can be many times that."}, "notes": ["The slopes leave out spin–orbit coupling, which can change them."], "caution": "Some of these results are doubtful; see the notes after them.", "structure": {"cell": {"a": 8.226, "b": 11.602, "c": 8.246, "beta": 90.37}, "sites": [["Au", "2a", 0, 0, 0], ["In", "2a", 0, 0.479, 0], ["In", "2b", 0, 0.489, 0.5], ["In", "2b", 0, 1.0041, 0.5], ["In", "4c", 0.2374, 0.2408, 0.2398], ["Se", "4c", 0.0162, 0.6253, 0.2478], ["Se", "4c", 0.0344, 0.1327, 0.7508], ["Se", "4c", 0.2428, 0.8553, 0.0261], ["Se", "4c", 0.2442, 0.8569, 0.481]], "relaxed_in": "r²SCAN+rVV10", "starting_structure": "a guess, made by putting other elements into another crystal's structure, and relaxing or resizing it with learned potentials"}, "values": {"gap_slope_with_pressure_meV_per_GPa": -2.4, "gap_slope_with_log_volume_eV": 0.08, "least_direct_gap_slope_with_log_volume_eV": 0.08, "hydrostatic_bulk_modulus_GPa": 34.2}, "ground_state": {"method": "r²SCAN+rVV10", "program": "dft", "energy_above_hull_meV_per_atom": 25, "band_gap_eV": 0.26, "band_gap_with_spin_orbit_eV": 0.22, "magnetic_order": "none"}, "notes_on_the_results": {"notes": ["With 1% less and more volume (steps of 0.01 in ln V), and the shape and atoms relaxed, the pressure changes by +0.35 and −0.33 GPa, which is a bulk modulus of 34.2 GPa. Each 1% of volume changes a by 0.35%, b by 0.31% and c by 0.35%, and the angles too.", "The r²SCAN+rVV10 gap changes by −1 meV when squeezed and by +1 meV when stretched, so dE/d ln V is 0.08 eV and dE/dP is −2.4 meV per GPa.", "The gap stays direct, so the least direct gap has nearly the same slope.", "Its elastic constants didn't settle whether the structure is mechanically stable, and these results are for it with its symmetry kept.", "A slope of under 1 eV in the volume is within the method's error, so even its sign is unsure.", "The remaining notes are on the crystal's structure and ground state.", "In r²SCAN+rVV10, a gap as narrow as this crystal's is often half the real one, or less."]}, "run_times": {"this_property": ["r²SCAN+rVV10 relaxation in a fixed cell, 9 runs (14 atoms, 128 k-points): from 27 s (1 step) to 99 s (6 steps) on 16 vCPUs (Intel Xeon), summing to 8.1 min.", "r²SCAN+rVV10 single point with band energies, 3 runs (14 atoms, 63 k-points, bands at 113 k-points): 31 to 49 s each on 16 vCPUs (Intel Xeon), summing to 1.9 min.", "Together these used 2.7 vCPU-hours."]}}